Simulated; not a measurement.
{"formula": "FePdAl2", "space_group": "P4/mmm", "property": "plasma frequency and Fermi velocity", "method": {"name": "r²SCAN", "program": "The DFT code and BoltzTraP2 26.3.1", "known_error": "In our tests on 28 metals, its plasma frequencies missed the measured ones by 13% in the median and were mostly too high, most of all in the magnets Fe and FeSn, at 1.7 and 2.6 times the measured."}, "notes": ["BoltzTraP2 interpolated the bands from 189 irreducible k-points. The sums over the Fermi surface are at 300 K, without spin–orbit coupling. The plasma frequency is Drude's, unscreened. All electrons are taken to have one mean free path λ, which isn't calculated. Correlations that make electrons heavier are left out.", "These are the figures of the magnetic order that is given, and can change much with that order.", "The remaining notes are on the crystal's structure and ground state.", "r²SCAN puts the magnetic metals Cr, Fe and Co too low in energy beside many of their compounds, so one that has been made can seem unstable, most of all where that element is among its competing phases.", "r²SCAN can give a metal moments that are too large, or that the real one lacks, and can choose the wrong order."], "caution": "The crystal's structure or ground state is in some doubt; see the notes after the results.", "values": {"plasma_frequency_eV": 4.06, "rms_fermi_velocity_1e5_m_per_s": 5.8, "resistivity_times_mean_free_path_1e-16_ohm_m2": 18.1, "lowest_plasma_frequency_eV": 2.41, "highest_plasma_frequency_eV": 4.67, "resistivity_times_mean_free_path_along_best_axis_1e-16_ohm_m2": 13.7, "resistivity_times_mean_free_path_along_worst_axis_1e-16_ohm_m2": 49.3}, "structure": {"cell": {"a": 2.936, "c": 6.029}, "sites": [["Fe", "1a", 0, 0, 0], ["Pd", "1b", 0, 0, 0.5], ["Al", "2h", 0.5, 0.5, 0.2244]], "relaxed_in": "r²SCAN", "starting_structure": "a calculated one from the Open Quantum Materials Database"}, "ground_state": {"method": "r²SCAN", "program": "dft", "energy_above_hull_meV_per_atom": 10, "magnetic_order": "antiferromagnetic"}, "notes_on_the_results": {"notes": ["The plasma frequency is 4.67 eV in the ab plane and 2.41 along c, with a root mean square of 4.06. On their own k-mesh, these sums have 0.24 states per eV and atom at the Fermi level.", "The resistivity times λ is 13.7 × 10⁻¹⁶ Ω m² in the ab plane and 49.3 along c, with a harmonic mean of 18.1.", "The remaining notes are on the crystal's structure and ground state.", "Learned potentials relaxed some other structures of this formula and put them higher, and DFT didn't calculate them, so one may still be lower."]}, "run_times": {"this_property": ["r²SCAN single point with band energies, 3 runs (8 atoms, 810 k-points, spin-polarised): from 8 s (bands at 84 k-points) to 18 s (bands at 320 k-points) on 16 vCPUs (AMD EPYC), summing to 35 s.", "BoltzTraP2, band interpolation and Boltzmann transport, 2 runs (8 atoms, 12 bands): 10 s (84 irreducible k-points) and 12 s (189 irreducible k-points) on 4 vCPUs (Intel Xeon).", "Together these used 11 vCPU-minutes."]}}